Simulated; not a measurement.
{"formula": "BaIn4Sn3", "space_group": "P4/mmm", "property": "plasma frequency and Fermi velocity", "method": {"name": "r²SCAN", "program": "The DFT code and BoltzTraP2 26.3.1", "known_error": "In our tests on 28 metals, its plasma frequencies missed the measured ones by 13% in the median and were mostly too high, most of all in the magnets Fe and FeSn, at 1.7 and 2.6 times the measured."}, "notes": ["BoltzTraP2 interpolated the bands from 220 irreducible k-points. The sums over the Fermi surface are at 300 K, without spin–orbit coupling. The plasma frequency is Drude's, unscreened. All electrons are taken to have one mean free path λ, which isn't calculated. Correlations that make electrons heavier are left out.", "The remaining notes are on the crystal's structure and ground state.", "r²SCAN puts grey tin, the reference for Sn, about 0.1 eV per atom too far below white tin, the metal (against the real difference in Mehl et al., arXiv:2010.07168). So a metal's formation energy can be about 0.1 eV too high for each Sn atom, as our fit to measured intermetallics also finds, with a wide scatter. That changes its energy above the hull only where elemental Sn is a competing phase."], "structure": {"cell": {"a": 5.53, "c": 8.087}, "sites": [["Ba", "1a", 0, 0, 0], ["In", "4i", 0, 0.5, 0.3172], ["Sn", "1b", 0, 0, 0.5], ["Sn", "2h", 0.5, 0.5, 0.1774]], "relaxed_in": "r²SCAN", "starting_structure": "a calculated one from the Alexandria database"}, "values": {"plasma_frequency_eV": 5.16, "rms_fermi_velocity_1e5_m_per_s": 9.83, "resistivity_times_mean_free_path_1e-16_ohm_m2": 19.4, "lowest_plasma_frequency_eV": 1.91, "highest_plasma_frequency_eV": 6.17, "resistivity_times_mean_free_path_along_best_axis_1e-16_ohm_m2": 13.8, "resistivity_times_mean_free_path_along_worst_axis_1e-16_ohm_m2": 101}, "ground_state": {"method": "r²SCAN", "program": "dft", "energy_above_hull_meV_per_atom": 70, "magnetic_order": "none"}, "notes_on_the_results": {"notes": ["The plasma frequency is 6.17 eV in the ab plane and 1.91 along c, with a root mean square of 5.16. On their own k-mesh, these sums have 0.33 states per eV and atom at the Fermi level.", "The resistivity times λ is 13.8 × 10⁻¹⁶ Ω m² in the ab plane and 101 along c, with a harmonic mean of 19.4."]}, "run_times": {"this_property": ["r²SCAN single point with band energies (8 atoms, 245 k-points, bands at 40 k-points): 17 s on 4 vCPUs (AMD EPYC).", "r²SCAN single point with band energies, 4 runs (8 atoms, 245 k-points): from 5 s (bands at 90 k-points) to 17 s (bands at 320 k-points) on 16 vCPUs (AMD EPYC), summing to 45 s.", "BoltzTraP2, band interpolation and Boltzmann transport, 3 runs (8 atoms, 5 bands): from 8 s (40 irreducible k-points) to 10 s (220 irreducible k-points) on 4 vCPUs (AMD EPYC), summing to 28 s.", "Together these used 15 vCPU-minutes."]}}